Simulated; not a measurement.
{"formula": "Mg6ZrO8", "space_group": "Fm-3m", "property": "dielectric response", "method": {"name": "r²SCAN perturbation theory, at 0 K", "program": "dft", "known_error": "In our tests against measurements, in r²SCAN, electronic permittivities under 5, in transition metals' compounds, were typically 10% off (4 crystals), and static ones under 20 were 4% off (85, mostly measured at room temperature)."}, "notes": ["The indices and the reflectance, at normal incidence, hold well below the gap and above the vibrations, and the polarisability is by Clausius and Mossotti's relation.", "Tensors have x along a and y in the plane of a and b, and a Born tensor is that of the atom at its site's listed position, with a row for each direction of the field. An element's sites are numbered in the structure's order.", "The listed frequencies are harmonic, at Γ and transverse, with each degenerate set given once. Stability away from Γ wasn't calculated.", "The remaining notes are on the crystal's structure and ground state.", "The gap in r²SCAN is typically 20 to 30% too narrow, by our tests."], "values": {"static_permittivity": 12.2, "electronic_permittivity": 3.19, "ionic_permittivity": 9.01, "refractive_index": 1.79, "principal_refractive_indices": [1.787, 1.787, 1.787], "birefringence": 0.0, "reflectance_below_the_gap": 0.08, "electronic_polarisability_Å3_per_formula_unit": 15.9, "static_permittivity_tensor": [[12.2, 0, 0], [0, 12.2, 0], [0, 0, 12.2]], "electronic_permittivity_tensor": [[3.19, 0, 0], [0, 3.19, 0], [0, 0, 3.19]], "born_charges_e": [{"site": "Mg", "mean": 2.01, "tensor": [[2.01, 0, 0], [0, 2.01, 0.56], [0, 0.56, 2.01]]}, {"site": "Zr", "mean": 4.34}, {"site": "O1", "mean": -1.97}, {"site": "O2", "mean": -2.08, "tensor": [[-2.43, 0, 0], [0, -1.9, 0], [0, 0, -1.9]]}], "infrared_active_frequencies_cm-1": [174, 336, 343, 414, 500, 588], "permittivity_that_each_adds": [0.7, 7.64, 0.17, 0.11, 0.03, 0.37], "other_optical_frequencies_cm-1": [160, 248, 283, 316, 326, 355, 524, 531, 536, 689], "highest_polar_longitudinal_frequency_cm-1": 710}, "structure": {"cell": {"a": 8.577}, "sites": [["Mg", "24d", 0, 0.25, 0.25], ["Zr", "4a", 0, 0, 0], ["O", "8c", 0.25, 0.25, 0.25], ["O", "24e", 0.2404, 0, 0]], "relaxed_in": "r²SCAN", "starting_structure": "a guess, made by putting other elements into a structure that a learned potential had relaxed, and scaling its cell"}, "ground_state": {"method": "r²SCAN", "program": "dft", "energy_above_hull_meV_per_atom": 139, "magnetic_order": "none"}, "notes_on_the_results": {"notes": ["Of the 9.01 that the ions add to the mean permittivity, 7.64 comes from the vibration at 336 cm⁻¹ (kinetic energy 59% O and 41% Mg). The lowest vibration that adds 0.1 or more is at 174 cm⁻¹ (52% Zr and 38% Mg), and adds 0.70. The polar vibrations' mean frequency, weighted by what each adds and taken over inverse squares, is 310 cm⁻¹.", "The lowest optical vibration's kinetic energy is 97% Mg, and the highest one's 100% O.", "The structure's symmetry forbids piezoelectricity."]}, "run_times": {"this_property": ["r²SCAN DFPT Γ-point phonons, permittivity and Born charges with their ground state (15 atoms, 4×4×4 k-mesh, further k-points of its own for the field's response): 17 s on 16 vCPUs (AMD EPYC)."]}}